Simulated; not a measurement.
{"material": "amorphous B₀.₇Si₀.₃O₁.₆₅ on 4H-SiC", "family": "amorphous insulators on GaN and silicon carbide", "design": {"channel": "4H-SiC", "host": "B", "guest": "Si", "share": 0.3, "nitrogen": 0}, "what": "one periodic stack of amorphous B₀.₇Si₀.₃O₁.₆₅ and 4H-SiC(0001), with two interfaces", "formula": "B30C120H24O83Si133", "method": "Quenched from the melt with the learned potential PET-MAD, and partly relaxed in r²SCAN with the channel's inner planes held. The barriers use this stack's line-up, HSE06 edges for the channel, and dielectric-dependent PBE0 edges for the vibrating glass. The channel is two mirrored halves, whose backs are capped with hydrogen and face each other across a gap.", "check_against_measurements": {"summary": "Barriers for holes were compared with 18 photoemission values from three groups, mostly of simple oxides on GaN. A change of insulator within one group's values was 0.63 eV off, against 1.03 eV for predicting no change, but among the metal oxides alone it was hardly better than predicting no change. Barriers for electrons failed the same check (1.6 eV off, no better than no change), and oxynitrides, the interface's own dipole and the other properties are unchecked.", "properties": {"barrier for holes": {"bar": "missed, with an error in a change of 0.63 eV, where 0.5 was allowed and predicting no change gives 1.03", "least_change_taken_as_resolved": "0.65 eV"}}, "failed": {"barrier for electrons": "an error in a change of 1.63 eV, against a bar of 0.50 and 1.60 for predicting no change"}}, "known_limit": "Against 12 measured cases on GaN and SiC, ten of this method's conduction edges were within about 0.8 eV, as often high as low. MgO's was about 3 eV too low, and that of an oxide of Al and Ti 1.5 eV too high. So a change in the barrier for electrons between insulators was no better than predicting none.", "caveats": ["By our own rule, a cell is partly crystallised if its cations' strongest Bragg peak is over half a perfect crystal's. Glassy ones have 0.15 to 0.4 of it, and some lie between.", "The hybrid's gaps of these glasses can miss those of real films by about 2 eV either way. Silica's is 9.9 eV against a measured 8.9 (Afanas'ev and Stesmans, 2000), and MgO's barriers on GaN are 2.3 eV for holes and 0.1 for electrons, against a measured 1.2 and 2.8 (Supardan and colleagues, 2019)."], "quench_ps": 13.8, "partly_crystallised": false, "strongest_bragg_peak_of_the_cations": 0.16, "barriers_ev": {"electrons": 3.305, "holes": 3.766}, "r2scan_gap_at_one_k_point_ev": 2.92, "largest_force_left_ev_angstrom": 0.377, "structure_from_learned_potential": {"lattice_angstrom": [[9.228, 5.328, 0.0], [-9.228, 5.328, 0.0], [0.0, 0.0, 45.944]], "sites_fractional": [["Si", 0.9996, 0.4986, 0.5959], ["Si", 0.1654, 0.8311, 0.5956], ["Si", 0.9997, 0.0092, 0.5956], ["Si", 0.1653, 0.3399, 0.5962], ["Si", 0.3339, 0.6718, 0.5956], ["Si", 0.3234, 0.1648, 0.5983], ["Si", 0.5049, 0.5098, 0.5978], ["Si", 0.6655, 0.8322, 0.5952], ["Si", 0.5022, 0.0106, 0.5964], ["Si", 0.6624, 0.3337, 0.5958], ["Si", 0.8403, 0.6756, 0.5974], ["Si", 0.8298, 0.167, 0.5946], ["C", 0.1653, 0.6659, 0.5819], ["C", 0.3312, 0.002, 0.5836], ["C", 0.1663, 0.1734, 0.5824], ["C", 0.3361, 0.505, 0.5833], ["C", 0.5009, 0.8403, 0.5832], ["C", 0.4942, 0.3351, 0.5848], ["C", 0.671, 0.6686, 0.5823], ["C", 0.8306, 0.0, 0.5823], ["C", 0.6663, 0.1712, 0.5812], ["C", 0.8328, 0.5033, 0.5842], ["C", 0.0027, 0.8405, 0.5827], ["C", 0.998, 0.3335, 0.5817], ["Si", 0.1664, 0.6663, 0.5413], ["Si", 0.3329, 0.0006, 0.542], ["Si", 0.1671, 0.1681, 0.5416], ["Si", 0.334, 0.5006, 0.5419], ["Si", 0.5001, 0.8349, 0.5418], ["Si", 0.4981, 0.3335, 0.5425], ["Si", 0.6677, 0.6665, 0.5416], ["Si", 0.8328, 0.9997, 0.5413], ["Si", 0.6665, 0.1673, 0.541], ["Si", 0.8331, 0.5007, 0.5422], ["Si", 0.0002, 0.8346, 0.5417], ["Si", 0.9997, 0.3334, 0.5412], ["C", 0.1667, 0.5, 0.5281], ["C", 0.3333, 0.8333, 0.5281], ["C", 0.1667, 1.0, 0.5281], ["C", 0.3333, 0.3333, 0.5281], ["C", 0.5, 0.6667, 0.5281], ["C", 0.5, 0.1667, 0.5281], ["C", 0.6667, 0.5, 0.5281], ["C", 0.8333, 0.8333, 0.5281], ["C", 0.6667, 1.0, 0.5281], ["C", 0.8333, 0.3333, 0.5281], ["C", 0.0, 0.6667, 0.5281], ["C", 0.0, 0.1667, 0.5281], ["Si", 0.1667, 0.5, 0.4869], ["Si", 0.3333, 0.8333, 0.4869], ["Si", 0.1667, 1.0, 0.4869], ["Si", 0.3333, 0.3333, 0.4869], ["Si", 0.5, 0.6667, 0.4869], ["Si", 0.5, 0.1667, 0.4869], ["Si", 0.6667, 0.5, 0.4869], ["Si", 0.8333, 0.8333, 0.4869], ["Si", 0.6667, 1.0, 0.4869], ["Si", 0.8333, 0.3333, 0.4869], ["Si", 0.0, 0.6667, 0.4869], ["Si", 0.0, 0.1667, 0.4869], ["C", 0.1667, 0.6667, 0.4731], ["C", 0.3333, 0.0, 0.4731], ["C", 0.1667, 0.1667, 0.4731], ["C", 0.3333, 0.5, 0.4731], ["C", 0.5, 0.8333, 0.4731], ["C", 0.5, 0.3333, 0.4731], ["C", 0.6667, 0.6667, 0.4731], ["C", 0.8333, 0.0, 0.4731], ["C", 0.6667, 0.1667, 0.4731], ["C", 0.8333, 0.5, 0.4731], ["C", 0.0, 0.8333, 0.4731], ["C", 0.0, 0.3333, 0.4731], ["Si", 0.1667, 0.6667, 0.4321], ["Si", 0.3333, 0.0, 0.4321], ["Si", 0.1667, 0.1667, 0.4321], ["Si", 0.3333, 0.5, 0.4321], ["Si", 0.5, 0.8333, 0.4321], ["Si", 0.5, 0.3333, 0.4321], ["Si", 0.6667, 0.6667, 0.4321], ["Si", 0.8333, 0.0, 0.4321], ["Si", 0.6667, 0.1667, 0.4321], ["Si", 0.8333, 0.5, 0.4321], ["Si", 0.0, 0.8333, 0.4321], ["Si", 0.0, 0.3333, 0.4321], ["C", 1.0, 0.5, 0.4185], ["C", 0.1667, 0.8333, 0.4185], ["C", 0.0, 0.0, 0.4185], ["C", 0.1667, 0.3333, 0.4185], ["C", 0.3333, 0.6667, 0.4185], ["C", 0.3333, 0.1667, 0.4185], ["C", 0.5, 0.5, 0.4185], ["C", 0.6667, 0.8333, 0.4185], ["C", 0.5, 1.0, 0.4185], ["C", 0.6667, 0.3333, 0.4185], ["C", 0.8333, 0.6667, 0.4185], ["C", 0.8333, 0.1667, 0.4185], ["Si", 1.0, 0.5, 0.3773], ["Si", 0.1667, 0.8333, 0.3773], ["Si", 0.0, 0.0, 0.3773], ["Si", 0.1667, 0.3333, 0.3773], ["Si", 0.3333, 0.6667, 0.3773], ["Si", 0.3333, 0.1667, 0.3773], ["Si", 0.5, 0.5, 0.3773], ["Si", 0.6667, 0.8333, 0.3773], ["Si", 0.5, 1.0, 0.3773], ["Si", 0.6667, 0.3333, 0.3773], ["Si", 0.8333, 0.6667, 0.3773], ["Si", 0.8333, 0.1667, 0.3773], ["C", 0.1667, 0.6667, 0.3635], ["C", 0.3333, 0.0, 0.3635], ["C", 0.1667, 0.1667, 0.3635], ["C", 0.3333, 0.5, 0.3635], ["C", 0.5, 0.8333, 0.3635], ["C", 0.5, 0.3333, 0.3635], ["C", 0.6667, 0.6667, 0.3635], ["C", 0.8333, 0.0, 0.3635], ["C", 0.6667, 0.1667, 0.3635], ["C", 0.8333, 0.5, 0.3635], ["C", 0.0, 0.8333, 0.3635], ["C", 0.0, 0.3333, 0.3635], ["H", 0.1667, 0.6667, 0.3402], ["H", 0.3333, 0.0, 0.3402], ["H", 0.1667, 0.1667, 0.3402], ["H", 0.3333, 0.5, 0.3402], ["H", 0.5, 0.8333, 0.3402], ["H", 0.5, 0.3333, 0.3402], ["H", 0.6667, 0.6667, 0.3402], ["H", 0.8333, 0.0, 0.3402], ["H", 0.6667, 0.1667, 0.3402], ["H", 0.8333, 0.5, 0.3402], ["H", 0.0, 0.8333, 0.3402], ["H", 0.0, 0.3333, 0.3402], ["Si", 0.9972, 0.4999, 0.9997], ["Si", 0.1609, 0.8274, 0.0002], ["Si", 0.004, 0.0019, 0.0004], ["Si", 0.167, 0.3364, 0.9995], ["Si", 0.3349, 0.6753, 0.0007], ["Si", 0.326, 0.1596, 0.0012], ["Si", 0.4995, 0.501, 0.0003], ["Si", 0.6624, 0.828, 0.0], ["Si", 0.4984, 0.9966, 0.0014], ["Si", 0.6596, 0.329, 0.9965], ["Si", 0.8304, 0.6667, 0.0021], ["Si", 0.8295, 0.1625, 0.999], ["C", 0.1637, 0.6642, 0.0143], ["C", 0.3296, 0.9946, 0.014], ["C", 0.1655, 0.1695, 0.0148], ["C", 0.3331, 0.5043, 0.0129], ["C", 0.502, 0.8341, 0.0153], ["C", 0.4961, 0.3303, 0.0122], ["C", 0.6642, 0.6652, 0.015], ["C", 0.8321, 0.9966, 0.0123], ["C", 0.6647, 0.1671, 0.0125], ["C", 0.8275, 0.4955, 0.0126], ["C", 0.9991, 0.8334, 0.0143], ["C", 0.9966, 0.3318, 0.0124], ["Si", 0.1662, 0.6662, 0.055], ["Si", 0.3323, 0.9986, 0.055], ["Si", 0.1665, 0.1675, 0.0552], ["Si", 0.3333, 0.5009, 0.0545], ["Si", 0.5006, 0.8333, 0.0555], ["Si", 0.4999, 0.3329, 0.0542], ["Si", 0.666, 0.6666, 0.0554], ["Si", 0.833, 0.9993, 0.0543], ["Si", 0.6666, 0.1675, 0.0542], ["Si", 0.8317, 0.4983, 0.0543], ["Si", 0.0002, 0.8337, 0.0551], ["Si", 0.9993, 0.333, 0.0542], ["C", 0.1667, 0.5, 0.0684], ["C", 0.3333, 0.8333, 0.0684], ["C", 0.1667, 1.0, 0.0684], ["C", 0.3333, 0.3333, 0.0684], ["C", 0.5, 0.6667, 0.0684], ["C", 0.5, 0.1667, 0.0684], ["C", 0.6667, 0.5, 0.0684], ["C", 0.8333, 0.8333, 0.0684], ["C", 0.6667, 1.0, 0.0684], ["C", 0.8333, 0.3333, 0.0684], ["C", 0.0, 0.6667, 0.0684], ["C", 0.0, 0.1667, 0.0684], ["Si", 0.1667, 0.5, 0.1096], ["Si", 0.3333, 0.8333, 0.1096], ["Si", 0.1667, 1.0, 0.1096], ["Si", 0.3333, 0.3333, 0.1096], ["Si", 0.5, 0.6667, 0.1096], ["Si", 0.5, 0.1667, 0.1096], ["Si", 0.6667, 0.5, 0.1096], ["Si", 0.8333, 0.8333, 0.1096], ["Si", 0.6667, 1.0, 0.1096], ["Si", 0.8333, 0.3333, 0.1096], ["Si", 0.0, 0.6667, 0.1096], ["Si", 0.0, 0.1667, 0.1096], ["C", 0.1667, 0.6667, 0.1233], ["C", 0.3333, 0.0, 0.1233], ["C", 0.1667, 0.1667, 0.1233], ["C", 0.3333, 0.5, 0.1233], ["C", 0.5, 0.8333, 0.1233], ["C", 0.5, 0.3333, 0.1233], ["C", 0.6667, 0.6667, 0.1233], ["C", 0.8333, 0.0, 0.1233], ["C", 0.6667, 0.1667, 0.1233], ["C", 0.8333, 0.5, 0.1233], ["C", 0.0, 0.8333, 0.1233], ["C", 0.0, 0.3333, 0.1233], ["Si", 0.1667, 0.6667, 0.1644], ["Si", 0.3333, 0.0, 0.1644], ["Si", 0.1667, 0.1667, 0.1644], ["Si", 0.3333, 0.5, 0.1644], ["Si", 0.5, 0.8333, 0.1644], ["Si", 0.5, 0.3333, 0.1644], ["Si", 0.6667, 0.6667, 0.1644], ["Si", 0.8333, 0.0, 0.1644], ["Si", 0.6667, 0.1667, 0.1644], ["Si", 0.8333, 0.5, 0.1644], ["Si", 0.0, 0.8333, 0.1644], ["Si", 0.0, 0.3333, 0.1644], ["C", 1.0, 0.5, 0.178], ["C", 0.1667, 0.8333, 0.178], ["C", 0.0, 0.0, 0.178], ["C", 0.1667, 0.3333, 0.178], ["C", 0.3333, 0.6667, 0.178], ["C", 0.3333, 0.1667, 0.178], ["C", 0.5, 0.5, 0.178], ["C", 0.6667, 0.8333, 0.178], ["C", 0.5, 1.0, 0.178], ["C", 0.6667, 0.3333, 0.178], ["C", 0.8333, 0.6667, 0.178], ["C", 0.8333, 0.1667, 0.178], ["Si", 1.0, 0.5, 0.2192], ["Si", 0.1667, 0.8333, 0.2192], ["Si", 0.0, 0.0, 0.2192], ["Si", 0.1667, 0.3333, 0.2192], ["Si", 0.3333, 0.6667, 0.2192], ["Si", 0.3333, 0.1667, 0.2192], ["Si", 0.5, 0.5, 0.2192], ["Si", 0.6667, 0.8333, 0.2192], ["Si", 0.5, 1.0, 0.2192], ["Si", 0.6667, 0.3333, 0.2192], ["Si", 0.8333, 0.6667, 0.2192], ["Si", 0.8333, 0.1667, 0.2192], ["C", 0.1667, 0.6667, 0.2329], ["C", 0.3333, 0.0, 0.2329], ["C", 0.1667, 0.1667, 0.2329], ["C", 0.3333, 0.5, 0.2329], ["C", 0.5, 0.8333, 0.2329], ["C", 0.5, 0.3333, 0.2329], ["C", 0.6667, 0.6667, 0.2329], ["C", 0.8333, 0.0, 0.2329], ["C", 0.6667, 0.1667, 0.2329], ["C", 0.8333, 0.5, 0.2329], ["C", 0.0, 0.8333, 0.2329], ["C", 0.0, 0.3333, 0.2329], ["H", 0.1667, 0.6667, 0.2562], ["H", 0.3333, 0.0, 0.2562], ["H", 0.1667, 0.1667, 0.2562], ["H", 0.3333, 0.5, 0.2562], ["H", 0.5, 0.8333, 0.2562], ["H", 0.5, 0.3333, 0.2562], ["H", 0.6667, 0.6667, 0.2562], ["H", 0.8333, 0.0, 0.2562], ["H", 0.6667, 0.1667, 0.2562], ["H", 0.8333, 0.5, 0.2562], ["H", 0.0, 0.8333, 0.2562], ["H", 0.0, 0.3333, 0.2562], ["B", 0.1359, 0.2904, 0.9361], ["B", 0.8045, 0.585, 0.7343], ["O", 0.4674, 0.8103, 0.7789], ["O", 0.5273, 0.5453, 0.6334], ["O", 0.9352, 0.667, 0.9239], ["O", 0.9558, 0.2975, 0.6734], ["O", 0.4352, 0.015, 0.8438], ["O", 0.9221, 0.5626, 0.7292], ["O", 0.489, 0.9784, 0.9661], ["O", 0.1858, 0.1903, 0.9295], ["B", 0.4004, 0.2746, 0.9021], ["B", 0.6153, 0.2954, 0.9307], ["O", 0.4783, 0.2333, 0.9193], ["Si", 0.0588, 0.6586, 0.9435], ["O", 0.7554, 0.9391, 0.7836], ["O", 0.4874, 0.0311, 0.7369], ["B", 0.5799, 0.6657, 0.8441], ["O", 0.3468, 0.7167, 0.9658], ["O", 0.6443, 0.3108, 0.6311], ["O", 0.7274, 0.3335, 0.9113], ["O", 0.1608, 0.8296, 0.8285], ["B", 0.8739, 0.1407, 0.7395], ["O", 0.9415, 0.3434, 0.8812], ["O", 0.674, 0.1628, 0.8622], ["O", 0.9401, 0.163, 0.766], ["O", 0.2375, 0.725, 0.7576], ["O", 0.3164, 0.1914, 0.8795], ["B", 0.3533, 0.7063, 0.7626], ["O", 0.4364, 0.4225, 0.7399], ["O", 0.0783, 0.9214, 0.6696], ["O", 0.8006, 0.6467, 0.7076], ["B", 0.1369, 0.7598, 0.7659], ["O", 0.2071, 0.5551, 0.6723], ["O", 0.331, 0.0899, 0.7615], ["O", 0.499, 0.4118, 0.7944], ["O", 0.3969, 0.8651, 0.9225], ["O", 0.4487, 0.63, 0.9222], ["B", 0.1715, 0.1086, 0.9531], ["O", 0.1552, 0.3521, 0.6317], ["O", 0.1517, 0.8044, 0.6308], ["O", 0.1651, 0.6573, 0.9191], ["Si", 0.1074, 0.3783, 0.8817], ["O", 0.0389, 0.6874, 0.7878], ["O", 0.1614, 0.1905, 0.6799], ["O", 0.9486, 0.1389, 0.7158], ["O", 0.2827, 0.4305, 0.8111], ["Si", 0.7721, 0.2364, 0.8907], ["O", 0.9925, 0.2356, 0.9274], ["O", 0.6677, 0.1907, 0.671], ["B", 0.2736, 0.782, 0.907], ["O", 0.5884, 0.701, 0.676], ["O", 0.6286, 0.9964, 0.8235], ["O", 0.7536, 0.11, 0.9136], ["B", 0.3319, 0.6176, 0.8519], ["O", 0.2037, 0.3632, 0.7256], ["O", 0.5893, 0.727, 0.8175], ["Si", 0.2973, 0.8534, 0.8474], ["O", 0.5161, 0.5186, 0.965], ["Si", 0.1387, 0.0789, 0.6541], ["B", 0.0055, 0.0104, 0.8313], ["B", 0.1957, 0.1725, 0.865], ["O", 0.516, 0.0482, 0.6316], ["O", 0.696, 0.6576, 0.8539], ["B", 0.9176, 0.6241, 0.7026], ["O", 0.8123, 0.1445, 0.9641], ["O", 0.1987, 0.5261, 0.8634], ["O", 0.1772, 0.3499, 0.9646], ["B", 0.5795, 0.0574, 0.8434], ["O", 0.8283, 0.6757, 0.9673], ["O", 0.3367, 0.6774, 0.6305], ["Si", 0.5535, 0.414, 0.7606], ["Si", 0.1216, 0.1961, 0.7141], ["O", 0.1383, 0.0667, 0.8445], ["O", 0.5705, 0.274, 0.7539], ["O", 0.999, 0.6537, 0.6785], ["O", 0.2872, 0.1425, 0.6338], ["O", 0.7309, 0.9906, 0.6749], ["B", 0.5923, 0.6809, 0.6467], ["B", 0.0337, 0.7328, 0.8152], ["O", 0.7147, 0.551, 0.7571], ["Si", 0.0816, 0.4223, 0.6531], ["B", 0.8918, 0.0566, 0.7866], ["B", 0.3305, 0.4617, 0.7389], ["O", 0.2124, 0.4213, 0.913], ["O", 0.1184, 0.8636, 0.7512], ["B", 0.6028, 0.1818, 0.6449], ["O", 0.9996, 0.5158, 0.9641], ["O", 0.1226, 0.2464, 0.8694], ["B", 0.8319, 0.7438, 0.8419], ["O", 0.8879, 0.8904, 0.8426], ["O", 0.7151, 0.6744, 0.9236], ["Si", 0.7994, 0.1567, 0.6646], ["O", 0.2516, 0.8253, 0.881], ["O", 0.4167, 0.7979, 0.6753], ["O", 0.1495, 0.082, 0.7317], ["O", 0.45, 0.603, 0.8589], ["B", 0.3872, 0.421, 0.8029], ["O", 0.8184, 0.1584, 0.6294], ["O", 0.6555, 0.8068, 0.6302], ["O", 0.9929, 0.0749, 0.8069], ["B", 0.3686, 0.4919, 0.9122], ["B", 0.6043, 0.0144, 0.7314], ["Si", 0.5827, 0.6604, 0.9436], ["B", 0.4657, 0.1318, 0.7508], ["B", 0.4109, 0.8505, 0.9515], ["O", 0.9019, 0.6817, 0.8285], ["B", 0.8535, 0.1599, 0.9357], ["O", 0.2955, 0.1303, 0.9664], ["O", 0.7395, 0.1254, 0.737], ["O", 0.6425, 0.8047, 0.9643], ["Si", 0.6028, 0.866, 0.8011], ["Si", 0.0185, 0.7671, 0.653], ["O", 0.3588, 0.5912, 0.7504], ["B", 0.1994, 0.0094, 0.748], ["O", 0.351, 0.7398, 0.8379], ["O", 0.8693, 0.6986, 0.6332], ["O", 0.58, 0.8834, 0.7204], ["O", 0.0345, 0.0192, 0.9649], ["B", 0.3195, 0.6784, 0.6601], ["O", 0.6464, 0.3203, 0.9606], ["O", 0.0067, 0.4884, 0.6313], ["O", 0.0069, 0.0366, 0.6307], ["B", 0.8265, 0.6732, 0.9376], ["O", 0.1418, 0.8036, 0.9646], ["O", 0.4336, 0.417, 0.9052], ["Si", 0.5821, 0.8468, 0.6862]]}, "structure_after_r2scan": {"lattice_angstrom": [[9.228, 5.328, 0.0], [-9.228, 5.328, 0.0], [0.0, 0.0, 45.944]], "sites_fractional": [["Si", 0.0014, 0.4971, 0.5965], ["Si", 0.1661, 0.8299, 0.5955], ["Si", 0.002, 0.0088, 0.5957], ["Si", 0.1668, 0.3383, 0.5962], ["Si", 0.3354, 0.6712, 0.5963], ["Si", 0.3258, 0.1637, 0.5977], ["Si", 0.5066, 0.508, 0.5973], ["Si", 0.6666, 0.8312, 0.5952], ["Si", 0.5029, 0.0085, 0.5964], ["Si", 0.6637, 0.332, 0.5962], ["Si", 0.8415, 0.6748, 0.5972], ["Si", 0.8312, 0.1655, 0.5947], ["C", 0.1668, 0.6648, 0.5823], ["C", 0.3324, 0.0004, 0.5835], ["C", 0.1681, 0.1726, 0.5823], ["C", 0.3372, 0.5043, 0.5836], ["C", 0.5018, 0.8387, 0.5834], ["C", 0.4964, 0.3341, 0.5847], ["C", 0.6724, 0.6681, 0.5821], ["C", 0.8322, 0.9992, 0.5824], ["C", 0.6677, 0.1699, 0.5814], ["C", 0.8344, 0.5021, 0.5847], ["C", 0.0038, 0.8399, 0.5827], ["C", 0.9991, 0.3323, 0.5819], ["Si", 0.1667, 0.6659, 0.5415], ["Si", 0.333, 0.0, 0.542], ["Si", 0.1672, 0.168, 0.5416], ["Si", 0.3342, 0.5005, 0.5421], ["Si", 0.5002, 0.8347, 0.5419], ["Si", 0.4986, 0.3333, 0.5424], ["Si", 0.6681, 0.6665, 0.5415], ["Si", 0.8331, 0.9994, 0.5414], ["Si", 0.6668, 0.1671, 0.5412], ["Si", 0.8334, 0.5003, 0.5423], ["Si", 0.0004, 0.8346, 0.5417], ["Si", 0.9998, 0.3331, 0.5414], ["C", 0.1667, 0.5, 0.5281], ["C", 0.3333, 0.8333, 0.5281], ["C", 0.1667, 1.0, 0.5281], ["C", 0.3333, 0.3333, 0.5281], ["C", 0.5, 0.6667, 0.5281], ["C", 0.5, 0.1667, 0.5281], ["C", 0.6667, 0.5, 0.5281], ["C", 0.8333, 0.8333, 0.5281], ["C", 0.6667, 1.0, 0.5281], ["C", 0.8333, 0.3333, 0.5281], ["C", 0.0, 0.6667, 0.5281], ["C", 0.0, 0.1667, 0.5281], ["Si", 0.1667, 0.5, 0.4869], ["Si", 0.3333, 0.8333, 0.4869], ["Si", 0.1667, 1.0, 0.4869], ["Si", 0.3333, 0.3333, 0.4869], ["Si", 0.5, 0.6667, 0.4869], ["Si", 0.5, 0.1667, 0.4869], ["Si", 0.6667, 0.5, 0.4869], ["Si", 0.8333, 0.8333, 0.4869], ["Si", 0.6667, 1.0, 0.4869], ["Si", 0.8333, 0.3333, 0.4869], ["Si", 0.0, 0.6667, 0.4869], ["Si", 0.0, 0.1667, 0.4869], ["C", 0.1667, 0.6667, 0.4731], ["C", 0.3333, 0.0, 0.4731], ["C", 0.1667, 0.1667, 0.4731], ["C", 0.3333, 0.5, 0.4731], ["C", 0.5, 0.8333, 0.4731], ["C", 0.5, 0.3333, 0.4731], ["C", 0.6667, 0.6667, 0.4731], ["C", 0.8333, 0.0, 0.4731], ["C", 0.6667, 0.1667, 0.4731], ["C", 0.8333, 0.5, 0.4731], ["C", 0.0, 0.8333, 0.4731], ["C", 0.0, 0.3333, 0.4731], ["Si", 0.1667, 0.6667, 0.4321], ["Si", 0.3333, 0.0, 0.4321], ["Si", 0.1667, 0.1667, 0.4321], ["Si", 0.3333, 0.5, 0.4321], ["Si", 0.5, 0.8333, 0.4321], ["Si", 0.5, 0.3333, 0.4321], ["Si", 0.6667, 0.6667, 0.4321], ["Si", 0.8333, 0.0, 0.4321], ["Si", 0.6667, 0.1667, 0.4321], ["Si", 0.8333, 0.5, 0.4321], ["Si", 0.0, 0.8333, 0.4321], ["Si", 0.0, 0.3333, 0.4321], ["C", 1.0, 0.5, 0.4185], ["C", 0.1667, 0.8333, 0.4185], ["C", 0.0, 0.0, 0.4185], ["C", 0.1667, 0.3333, 0.4185], ["C", 0.3333, 0.6667, 0.4185], ["C", 0.3333, 0.1667, 0.4185], ["C", 0.5, 0.5, 0.4185], ["C", 0.6667, 0.8333, 0.4185], ["C", 0.5, 1.0, 0.4185], ["C", 0.6667, 0.3333, 0.4185], ["C", 0.8333, 0.6667, 0.4185], ["C", 0.8333, 0.1667, 0.4185], ["Si", 1.0, 0.5, 0.3773], ["Si", 0.1667, 0.8333, 0.3773], ["Si", 0.0, 0.0, 0.3773], ["Si", 0.1667, 0.3333, 0.3773], ["Si", 0.3333, 0.6667, 0.3773], ["Si", 0.3333, 0.1667, 0.3773], ["Si", 0.5, 0.5, 0.3773], ["Si", 0.6667, 0.8333, 0.3773], ["Si", 0.5, 1.0, 0.3773], ["Si", 0.6667, 0.3333, 0.3773], ["Si", 0.8333, 0.6667, 0.3773], ["Si", 0.8333, 0.1667, 0.3773], ["C", 0.1667, 0.6667, 0.3635], ["C", 0.3333, 0.0, 0.3635], ["C", 0.1667, 0.1667, 0.3635], ["C", 0.3333, 0.5, 0.3635], ["C", 0.5, 0.8333, 0.3635], ["C", 0.5, 0.3333, 0.3635], ["C", 0.6667, 0.6667, 0.3635], ["C", 0.8333, 0.0, 0.3635], ["C", 0.6667, 0.1667, 0.3635], ["C", 0.8333, 0.5, 0.3635], ["C", 0.0, 0.8333, 0.3635], ["C", 0.0, 0.3333, 0.3635], ["H", 0.1667, 0.6667, 0.3402], ["H", 0.3333, 0.0, 0.3402], ["H", 0.1667, 0.1667, 0.3402], ["H", 0.3333, 0.5, 0.3402], ["H", 0.5, 0.8333, 0.3402], ["H", 0.5, 0.3333, 0.3402], ["H", 0.6667, 0.6667, 0.3402], ["H", 0.8333, 0.0, 0.3402], ["H", 0.6667, 0.1667, 0.3402], ["H", 0.8333, 0.5, 0.3402], ["H", 0.0, 0.8333, 0.3402], ["H", 0.0, 0.3333, 0.3402], ["Si", 0.9979, 0.4991, 0.9998], ["Si", 0.1615, 0.8264, 0.0002], ["Si", 0.0023, 0.9989, 0.0013], ["Si", 0.17, 0.3362, 0.9996], ["Si", 0.3352, 0.6731, 0.0009], ["Si", 0.3255, 0.1583, 0.0008], ["Si", 0.5007, 0.4996, 0.0003], ["Si", 0.6621, 0.8261, 0.0001], ["Si", 0.4978, 0.9953, 0.0013], ["Si", 0.6633, 0.3282, 0.9969], ["Si", 0.831, 0.6654, 0.0021], ["Si", 0.8283, 0.1586, 0.9993], ["C", 0.1644, 0.6631, 0.0143], ["C", 0.3298, 0.9944, 0.0138], ["C", 0.1656, 0.1681, 0.0148], ["C", 0.3348, 0.5034, 0.0131], ["C", 0.5022, 0.8333, 0.0152], ["C", 0.497, 0.3286, 0.0117], ["C", 0.665, 0.664, 0.015], ["C", 0.8315, 0.9943, 0.0129], ["C", 0.6648, 0.1651, 0.0127], ["C", 0.8288, 0.4951, 0.0128], ["C", 0.9994, 0.8315, 0.0145], ["C", 0.9973, 0.33, 0.0118], ["Si", 0.1663, 0.666, 0.055], ["Si", 0.3322, 0.9985, 0.0548], ["Si", 0.1665, 0.1673, 0.0551], ["Si", 0.3337, 0.5009, 0.0545], ["Si", 0.5007, 0.8332, 0.0554], ["Si", 0.4998, 0.3324, 0.054], ["Si", 0.6661, 0.6665, 0.0553], ["Si", 0.8327, 0.9985, 0.0545], ["Si", 0.6664, 0.1669, 0.0543], ["Si", 0.8318, 0.4983, 0.0543], ["Si", 0.0002, 0.8332, 0.0552], ["Si", 0.9994, 0.3326, 0.054], ["C", 0.1667, 0.5, 0.0684], ["C", 0.3333, 0.8333, 0.0684], ["C", 0.1667, 1.0, 0.0684], ["C", 0.3333, 0.3333, 0.0684], ["C", 0.5, 0.6667, 0.0684], ["C", 0.5, 0.1667, 0.0684], ["C", 0.6667, 0.5, 0.0684], ["C", 0.8333, 0.8333, 0.0684], ["C", 0.6667, 1.0, 0.0684], ["C", 0.8333, 0.3333, 0.0684], ["C", 0.0, 0.6667, 0.0684], ["C", 0.0, 0.1667, 0.0684], ["Si", 0.1667, 0.5, 0.1096], ["Si", 0.3333, 0.8333, 0.1096], ["Si", 0.1667, 1.0, 0.1096], ["Si", 0.3333, 0.3333, 0.1096], ["Si", 0.5, 0.6667, 0.1096], ["Si", 0.5, 0.1667, 0.1096], ["Si", 0.6667, 0.5, 0.1096], ["Si", 0.8333, 0.8333, 0.1096], ["Si", 0.6667, 1.0, 0.1096], ["Si", 0.8333, 0.3333, 0.1096], ["Si", 0.0, 0.6667, 0.1096], ["Si", 0.0, 0.1667, 0.1096], ["C", 0.1667, 0.6667, 0.1233], ["C", 0.3333, 0.0, 0.1233], ["C", 0.1667, 0.1667, 0.1233], ["C", 0.3333, 0.5, 0.1233], ["C", 0.5, 0.8333, 0.1233], ["C", 0.5, 0.3333, 0.1233], ["C", 0.6667, 0.6667, 0.1233], ["C", 0.8333, 0.0, 0.1233], ["C", 0.6667, 0.1667, 0.1233], ["C", 0.8333, 0.5, 0.1233], ["C", 0.0, 0.8333, 0.1233], ["C", 0.0, 0.3333, 0.1233], ["Si", 0.1667, 0.6667, 0.1644], ["Si", 0.3333, 0.0, 0.1644], ["Si", 0.1667, 0.1667, 0.1644], ["Si", 0.3333, 0.5, 0.1644], ["Si", 0.5, 0.8333, 0.1644], ["Si", 0.5, 0.3333, 0.1644], ["Si", 0.6667, 0.6667, 0.1644], ["Si", 0.8333, 0.0, 0.1644], ["Si", 0.6667, 0.1667, 0.1644], ["Si", 0.8333, 0.5, 0.1644], ["Si", 0.0, 0.8333, 0.1644], ["Si", 0.0, 0.3333, 0.1644], ["C", 1.0, 0.5, 0.178], ["C", 0.1667, 0.8333, 0.178], ["C", 0.0, 0.0, 0.178], ["C", 0.1667, 0.3333, 0.178], ["C", 0.3333, 0.6667, 0.178], ["C", 0.3333, 0.1667, 0.178], ["C", 0.5, 0.5, 0.178], ["C", 0.6667, 0.8333, 0.178], ["C", 0.5, 1.0, 0.178], ["C", 0.6667, 0.3333, 0.178], ["C", 0.8333, 0.6667, 0.178], ["C", 0.8333, 0.1667, 0.178], ["Si", 1.0, 0.5, 0.2192], ["Si", 0.1667, 0.8333, 0.2192], ["Si", 0.0, 0.0, 0.2192], ["Si", 0.1667, 0.3333, 0.2192], ["Si", 0.3333, 0.6667, 0.2192], ["Si", 0.3333, 0.1667, 0.2192], ["Si", 0.5, 0.5, 0.2192], ["Si", 0.6667, 0.8333, 0.2192], ["Si", 0.5, 1.0, 0.2192], ["Si", 0.6667, 0.3333, 0.2192], ["Si", 0.8333, 0.6667, 0.2192], ["Si", 0.8333, 0.1667, 0.2192], ["C", 0.1667, 0.6667, 0.2329], ["C", 0.3333, 0.0, 0.2329], ["C", 0.1667, 0.1667, 0.2329], ["C", 0.3333, 0.5, 0.2329], ["C", 0.5, 0.8333, 0.2329], ["C", 0.5, 0.3333, 0.2329], ["C", 0.6667, 0.6667, 0.2329], ["C", 0.8333, 0.0, 0.2329], ["C", 0.6667, 0.1667, 0.2329], ["C", 0.8333, 0.5, 0.2329], ["C", 0.0, 0.8333, 0.2329], ["C", 0.0, 0.3333, 0.2329], ["H", 0.1667, 0.6667, 0.2562], ["H", 0.3333, 0.0, 0.2562], ["H", 0.1667, 0.1667, 0.2562], ["H", 0.3333, 0.5, 0.2562], ["H", 0.5, 0.8333, 0.2562], ["H", 0.5, 0.3333, 0.2562], ["H", 0.6667, 0.6667, 0.2562], ["H", 0.8333, 0.0, 0.2562], ["H", 0.6667, 0.1667, 0.2562], ["H", 0.8333, 0.5, 0.2562], ["H", 0.0, 0.8333, 0.2562], ["H", 0.0, 0.3333, 0.2562], ["B", 0.1355, 0.2878, 0.9376], ["B", 0.8526, 0.5879, 0.7395], ["O", 0.5091, 0.7988, 0.7807], ["O", 0.5346, 0.5419, 0.6329], ["O", 0.9386, 0.6665, 0.924], ["O", 0.9617, 0.2899, 0.674], ["O", 0.4586, 0.9768, 0.8408], ["O", 0.9351, 0.5341, 0.7261], ["O", 0.4855, 0.9753, 0.9659], ["O", 0.1675, 0.177, 0.9294], ["B", 0.4141, 0.2613, 0.9037], ["B", 0.6351, 0.2856, 0.9314], ["O", 0.4992, 0.2272, 0.92], ["Si", 0.0623, 0.6581, 0.9436], ["O", 0.7929, 0.9083, 0.7875], ["O", 0.5318, 0.0103, 0.7368], ["B", 0.5976, 0.6065, 0.8406], ["O", 0.3481, 0.7125, 0.9658], ["O", 0.6449, 0.3059, 0.6315], ["O", 0.7452, 0.3099, 0.9122], ["O", 0.1897, 0.7864, 0.8247], ["B", 0.9167, 0.1126, 0.7451], ["O", 0.9551, 0.3204, 0.8792], ["O", 0.6851, 0.136, 0.8629], ["O", 0.9889, 0.1241, 0.7706], ["O", 0.2765, 0.694, 0.7599], ["O", 0.3243, 0.1668, 0.8832], ["B", 0.3976, 0.6858, 0.7656], ["O", 0.483, 0.3992, 0.7468], ["O", 0.0818, 0.9222, 0.6695], ["O", 0.8743, 0.6973, 0.7198], ["B", 0.1849, 0.7464, 0.7625], ["O", 0.2138, 0.548, 0.6727], ["O", 0.3815, 0.0902, 0.7572], ["O", 0.5626, 0.3607, 0.7991], ["O", 0.4008, 0.8563, 0.9223], ["O", 0.4507, 0.6177, 0.9209], ["B", 0.1625, 0.1005, 0.9533], ["O", 0.1585, 0.3485, 0.6318], ["O", 0.1503, 0.8028, 0.6307], ["O", 0.1655, 0.651, 0.9193], ["Si", 0.1194, 0.351, 0.8796], ["O", 0.0677, 0.683, 0.7814], ["O", 0.184, 0.1929, 0.6802], ["O", 0.9914, 0.139, 0.7199], ["O", 0.3131, 0.27, 0.8201], ["Si", 0.7881, 0.2138, 0.8907], ["O", 0.9947, 0.2563, 0.933], ["O", 0.6714, 0.1839, 0.671], ["B", 0.2827, 0.7639, 0.9064], ["O", 0.6241, 0.6964, 0.6755], ["O", 0.6637, 0.9574, 0.8285], ["O", 0.7736, 0.0881, 0.9132], ["B", 0.3559, 0.5754, 0.8493], ["O", 0.2573, 0.3498, 0.7291], ["O", 0.6138, 0.6848, 0.8162], ["Si", 0.3239, 0.8137, 0.8447], ["O", 0.5199, 0.5166, 0.965], ["Si", 0.1468, 0.0798, 0.6538], ["B", 0.0105, 0.9543, 0.8378], ["B", 0.1959, 0.1324, 0.8699], ["O", 0.5168, 0.0438, 0.6318], ["O", 0.707, 0.581, 0.8482], ["B", 0.9463, 0.6351, 0.7053], ["O", 0.7997, 0.1247, 0.9647], ["O", 0.2173, 0.4832, 0.8579], ["O", 0.1969, 0.3533, 0.9647], ["B", 0.6037, 0.0235, 0.8443], ["O", 0.8303, 0.6746, 0.9672], ["O", 0.3411, 0.68, 0.6314], ["Si", 0.6071, 0.3887, 0.7644], ["Si", 0.161, 0.188, 0.7154], ["O", 0.124, 0.0004, 0.8566], ["O", 0.6283, 0.2564, 0.7529], ["O", 0.9981, 0.6534, 0.6782], ["O", 0.2925, 0.1407, 0.6332], ["O", 0.7438, 0.9898, 0.6766], ["B", 0.6085, 0.6768, 0.6459], ["B", 0.0618, 0.6977, 0.8108], ["O", 0.7604, 0.5359, 0.762], ["Si", 0.0853, 0.4172, 0.6535], ["B", 0.9284, 0.0228, 0.7922], ["B", 0.3799, 0.4406, 0.7444], ["O", 0.217, 0.4108, 0.9112], ["O", 0.1901, 0.8534, 0.7449], ["B", 0.6054, 0.1767, 0.6449], ["O", 0.001, 0.5162, 0.9643], ["O", 0.1229, 0.2077, 0.8713], ["B", 0.8465, 0.6755, 0.8382], ["O", 0.8944, 0.8189, 0.8413], ["O", 0.7184, 0.6741, 0.9235], ["Si", 0.8043, 0.1526, 0.6647], ["O", 0.2743, 0.784, 0.8778], ["O", 0.438, 0.7779, 0.6776], ["O", 0.1876, 0.0626, 0.7286], ["O", 0.4661, 0.5466, 0.8549], ["B", 0.4334, 0.3105, 0.8101], ["O", 0.8199, 0.1537, 0.6297], ["O", 0.6584, 0.8041, 0.6303], ["O", 0.0131, 0.0415, 0.8158], ["B", 0.3719, 0.4765, 0.9125], ["B", 0.6451, 0.9841, 0.7348], ["Si", 0.5844, 0.6568, 0.9435], ["B", 0.5166, 0.1181, 0.749], ["B", 0.4115, 0.8461, 0.9517], ["O", 0.9298, 0.6282, 0.8247], ["B", 0.8572, 0.1517, 0.9376], ["O", 0.2901, 0.1282, 0.966], ["O", 0.7765, 0.0831, 0.7451], ["O", 0.6404, 0.8003, 0.9641], ["Si", 0.6384, 0.8359, 0.8039], ["Si", 0.0187, 0.7679, 0.653], ["O", 0.4072, 0.5677, 0.757], ["B", 0.2518, 0.9999, 0.7435], ["O", 0.3829, 0.7025, 0.8364], ["O", 0.8692, 0.6992, 0.6332], ["O", 0.6169, 0.8553, 0.722], ["O", 0.028, 0.0113, 0.9657], ["B", 0.3311, 0.6696, 0.6611], ["O", 0.6638, 0.3206, 0.9609], ["O", 0.0101, 0.4841, 0.632], ["O", 0.013, 0.0385, 0.631], ["B", 0.8299, 0.6731, 0.9376], ["O", 0.1449, 0.8033, 0.9644], ["O", 0.4364, 0.3993, 0.9074], ["Si", 0.6067, 0.8332, 0.6871]]}, "definitions": "The barrier for holes is the channel's valence edge less the insulator's, and that for electrons is the insulator's conduction edge less the channel's. By our own rule, the glass's valence edge passes over one filled level for every 20 anions, which in oxides usually puts it 0.2 to 0.7 eV under the highest, and with nitrogen can put it further. Its conduction edge passes over up to as many empty levels that are spread over fewer than ten atoms.", "run_times": ["r²SCAN and HSE06 on the channel's crystal (8 atoms): 8 s on 16 vCPUs (Intel Xeon).", "melt, quench and vibrations of the glass with PET-MAD, 6 runs (122 atoms): 3,796 to 4,009 s each on 4 vCPUs (AMD EPYC).", "r²SCAN relaxation of the glass in the DFT code, 6 runs (122 atoms): 417 to 1,192 s each on 16 vCPUs (AMD EPYC, Intel Xeon).", "levels of the glass in the DFT code, once with HSE06 and twice with dielectric-dependent PBE0, 6 runs (122 atoms): 204 to 392 s each on 16 vCPUs (AMD EPYC).", "melt and quench of the insulator on the channel with PET-MAD, 10 runs (294 atoms): 834 to 2,207 s each on 16 vCPUs (AMD EPYC, Intel Xeon).", "r²SCAN relaxation of the stack in the DFT code, 10 runs (390 atoms): 211 to 672 s each on 16 vCPUs (AMD EPYC, Intel Xeon)."]}